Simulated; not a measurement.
{"formula": "Cd4MnS5", "space_group": "R3m", "property": "relaxed structure and formation energy", "method": {"name": "r²SCAN+rVV10", "program": "dft"}, "notes": ["A learned potential took the relaxation's first steps, and DFT finished it. No distortion of lower symmetry was looked for, except any that an order of spins or orbitals brings, so the crystal may be unstable against one.", "The hull is built from a list of measured and predicted phases of these elements, in the same method. Most of those were relaxed by a learned potential and then loosely by DFT, which in a few left the potential's cell as it was.", "In our tests the cohesive energies of 22 transition metals missed by 0.4 eV per atom on average, and a compound carries its elements' errors in proportion.", "A label such as Cd1 counts that element's sites, in the structure's order.", "The relaxed crystal is itself among the listed phases, one from the Materials Project.", "Its gap is called direct or indirect in the zone of the magnetic cell, which is 4 times as large as the crystal's primitive cell and folds its bands.", "Without a U, the gap in r²SCAN+rVV10 of a compound with moments on an open d shell can be several times too narrow.", "r²SCAN+rVV10 can choose the wrong magnetic order, or give one to a crystal that really has none."], "caution": "Some of these results are doubtful; see the notes after them.", "values": {"formation_energy_eV_per_atom": -0.837, "energy_above_hull_meV_per_atom": 13, "cohesive_energy_eV_per_atom": 3.25, "band_gap_eV": 1.55, "gap_is_direct": true, "least_direct_gap_eV": 1.55, "density_g_per_cm3": 4.55, "volume_Å3_per_atom": 24.26, "magnetic_order": "antiferromagnetic", "kind_of_order_is_decided_in_this_method": true, "net_moment_μB_per_formula_unit": 0.0, "dimensions_of_bonding": 3, "is_polar": true, "nearest_neighbours_Å": {"Mn–S": 2.4, "Cd–S": 2.52}, "neighbours": {"Cd1, Cd2, Cd3 and Cd4": "4 S at 2.52 to 2.54 Å [CdS₄ tetrahedron]", "Mn": "4 S (1 at 2.40 and 3 at 2.45 Å) [MnS₄ tetrahedron, angles 105 to 113°]", "S1": "3 Mn at 2.45 Å and 1 Cd at 2.54 Å", "S2, S3 and S5": "4 Cd at 2.52 to 2.53 Å", "S4": "1 Mn at 2.40 Å and 3 Cd at 2.52 Å"}, "shortest_distances_of_other_pairs_Å": {"Cd–Mn": 3.97}, "lowest_mixture_of_other_formulas": [{"formula": "CdS", "space_group": "P6_3mc", "share_of_atoms": 0.8, "formation_energy_eV_per_atom": -0.786, "structure_is_from": "the Materials Project"}, {"formula": "MnS", "space_group": "F-43m", "share_of_atoms": 0.2, "formation_energy_eV_per_atom": -1.103, "structure_is_from": "the Materials Project"}], "energy_above_that_mixture_meV_per_atom": 13}, "structure": {"cell": {"a": 4.093, "c": 50.169}, "sites": [["Cd", "3a", 0, 0, 0], ["Cd", "3a", 0, 0, 0.1972], ["Cd", "3a", 0, 0, 0.4013], ["Cd", "3a", 0, 0, 0.5987], ["Mn", "3a", 0, 0, 0.8003], ["S", "3a", 0, 0, 0.1466], ["S", "3a", 0, 0, 0.3509], ["S", "3a", 0, 0, 0.5482], ["S", "3a", 0, 0, 0.7524], ["S", "3a", 0, 0, 0.9496]], "relaxed_in": "r²SCAN+rVV10", "before_relaxation": {"source": "a calculated one from the Materials Project", "space_group": "R3m", "cell": {"a": 4.165, "c": 50.81}, "sites": [["Cd", "3a", 0, 0, 0], ["Cd", "3a", 0, 0, 0.198], ["Cd", "3a", 0, 0, 0.4011], ["Cd", "3a", 0, 0, 0.5995], ["Mn", "3a", 0, 0, 0.8003], ["S", "3a", 0, 0, 0.1471], ["S", "3a", 0, 0, 0.3506], ["S", "3a", 0, 0, 0.5491], ["S", "3a", 0, 0, 0.7526], ["S", "3a", 0, 0, 0.9498]]}}, "notes_on_the_results": {"notes": ["Through their 4 S, Cd1 and Cd4 each share corners with 12 Cd (Cd–S–Cd 108 to 111°). Through their 4 S, Cd2 and Cd3 each share corners with 9 Cd (Cd–S–Cd 108 to 111°) and 3 Mn. Through its 4 S, Mn shares corners with 6 Cd and 6 Mn (Mn–S–Mn 113°).", "The formation energy is relative to hcp Cd, antiferromagnetic δ-Mn (lower in r²SCAN+rVV10 than its usual form) and orthorhombic S₈.", "Another structure of this formula, one from the Materials Project in space group Cm, lies 6 meV per atom below the crystal. That structure has a formation energy of −0.843 eV per atom and 24.3 Å³ per atom, and is listed with 20 atoms in its primitive cell. On its own mesh of k-points, that structure's gap is 1.8 eV in r²SCAN+rVV10 (a full calculation may find another magnetic order, and a gap that differs by about 1 eV).", "The MnS in the mixture lies 13 meV per atom below its usual form, which is in space group Fm-3m (COD 9008675).", "A non-collinear magnetic order, of which none was calculated, is likely to be lower.", "In its magnetic order, a distortion shifts atoms by up to 0.01 Å, which is averaged out in the structure that is given."], "on_the_method": {"known_error": "On compounds with a large volume per atom in our tests, it missed measured formation enthalpies by 0.06 eV per atom and volumes by 1.7% on average. Its competing phases and elements may have used any of our builds. Put on one zero, their energies agreed within 0.13 meV per atom in nine of ten, but about one magnetic run in fifty ended in another state."}}, "run_times": {"relaxation_and_ground_state": ["r²SCAN+rVV10 single point, 4 runs (10 atoms, spin-polarised): from 19 s (64 k-points, light settings) to 30 s (49 k-points) on 4 vCPUs (Intel Xeon), summing to 1.7 min.", "r²SCAN+rVV10 single point, 8 runs (spin-polarised): from 7 s (10 atoms, 200 k-points) to 4.8 min (40 atoms, 128 k-points) on 16 vCPUs, summing to 8.7 min.", "r²SCAN+rVV10 relaxation, 3 runs (spin-polarised, 4 steps): from 26 s (20 atoms, 24 k-points) to 51 s (40 atoms, 12 k-points) on 16 vCPUs (Intel Xeon), summing to 1.8 min.", "r²SCAN+rVV10 single point with band energies, 3 runs (40 atoms, 128 k-points, spin-polarised): from 2.1 min (bands at 8 k-points) to 4.0 min (bands at 30 k-points) on 16 vCPUs (Intel Xeon), summing to 8.9 min.", "Together these used 5.3 vCPU-hours."]}}